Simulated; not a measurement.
{"formula": "Rb4V6O12(TeO6)(TeO3)2", "space_group": "R-3c", "property": "effective masses", "method": {"name": "r²SCAN without spin–orbit coupling or phonons, as the bare bands' conductivity masses, averaged over each edge's carriers at 300 K", "program": "The DFT code and BoltzTraP2 26.3.1"}, "notes": ["A carrier's mass is the harmonic mean over directions.", "The distance to the next band is the least at one k-point, among the states within 0.1 eV of the edge.", "A density-of-states mass gives the effective density of states at 300 K, and can lie under the conductivity mass where a band isn't parabolic.", "Values are capped at 50 mₑ. A heavier mass is only rough, and the interpolation's noise can make it far too light.", "The remaining notes are on the crystal's structure and ground state.", "In a chromate or an alkali metal's vanadate, the gap in r²SCAN can be too wide, as four were by 15 to 23% in our tests."], "caution": "Some of these results are doubtful; see the notes after them.", "structure": {"cell": {"a": 9.734, "c": 44.521}, "sites": [["Rb", "6b", 0, 0, 0], ["Rb", "18e", 0.4049, 0, 0.25], ["V", "36f", 0.0242, 0.299, 0.7957], ["Te", "6a", 0, 0, 0.25], ["Te", "12c", 0, 0, 0.1508], ["O", "36f", 0.0098, 0.1636, 0.3749], ["O", "36f", 0.0158, 0.2507, 0.6693], ["O", "36f", 0.0493, 0.2475, 0.4476], ["O", "36f", 0.0902, 0.1836, 0.2753]], "relaxed_in": "r²SCAN", "starting_structure": "a measured one from the Crystallography Open Database"}, "values": {"electron_mass_mₑ": 34, "electron_masses_by_direction_mₑ": {"in the ab plane": 24, "along c": "over 50"}, "electron_density_of_states_mass_mₑ": 10, "effective_density_of_conduction_states_at_300_K_per_cm3": 8e+20, "conduction_bottom_at": "Γ", "distance_to_the_next_conduction_band_eV": 0.0, "hole_mass_mₑ": 18, "hole_masses_by_direction_mₑ": {"in the ab plane": 17, "along c": 20}, "hole_density_of_states_mass_mₑ": 9.3, "effective_density_of_valence_states_at_300_K_per_cm3": 7.1e+20, "valence_top_at": "Γ", "distance_to_the_next_valence_band_eV": 0.0}, "ground_state": {"method": "r²SCAN", "program": "dft", "energy_above_hull_meV_per_atom": 0, "magnetic_order": "none"}, "notes_on_the_results": {"notes": ["Electrons, whose edge lies at Γ: 24.2 mₑ in the ab plane and 150 along c, with a harmonic mean of 33.6. Their density-of-states mass, with all bands and valleys, is 10.1 mₑ. At the edge's own wavevector, the next band lies 0.03 eV higher. Among the states within 0.1 eV of the edge, that vertical distance falls to zero.", "A check of the slopes at some points suggests that the interpolation makes the electrons about 10% too heavy."], "on_the_method": {"known_error": "We have no test on bands as narrow as its electrons' and holes', whose masses depend strongly on the functional, and whose real carriers often hop as small polarons."}}, "run_times": {"this_property": ["r²SCAN single point with band energies, 5 runs (74 atoms, 16 k-points): from 9 s (bands at 1 k-point) to 5.6 min (bands at 320 k-points) on 16 vCPUs (AMD EPYC), summing to 12 min.", "BoltzTraP2, band interpolation and Boltzmann transport (74 atoms, 18 bands, 26 irreducible k-points): 3 s on 4 vCPUs (Intel Xeon).", "Together these used 3.3 vCPU-hours."]}}